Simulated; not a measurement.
{"formula": "Na4CrRh3S8", "space_group": "R-3m", "property": "magnetic ground state among collinear orders", "method": {"name": "r²SCAN", "program": "dft", "known_error": "On insulators without a U in our tests, it told rightly whether a magnet has a net moment or is an antiferromagnet in 124 of 135, missed measured ordered moments by 0.4 μB on average, and gave an order to 9 of 22 that really have none. Its competing phases and elements may have used any of our builds. Put on one zero, their energies agreed within 0.13 meV per atom in nine of ten, but about one magnetic run in fifty ended in another state."}, "notes": ["The moments are spins alone, and a site's is that within a sphere whose radius is about 0.4 of its atom's shortest bond.", "A label such as S2 counts that element's sites, in the structure's order."], "caution": "Some of these results are doubtful; see the notes after them.", "structure": {"cell": {"a": 7.182, "c": 19.017}, "sites": [["Na", "3a", 0, 0, 0], ["Na", "9e", 0.5, 0, 0], ["Cr", "3b", 0, 0, 0.5], ["Rh", "9d", 0.5, 0, 0.5], ["S", "6c", 0, 0, 0.2296], ["S", "18h", 0.1655, 0.8345, 0.1013]], "relaxed_in": "r²SCAN", "starting_structure": "a calculated one from the Alexandria database"}, "values": {"magnetic_order": "antiferromagnetic", "kind_of_order_is_decided_in_this_method": true, "net_moment_μB_per_formula_unit": 0.0, "site_moments_μB": {"Cr": [2.76, -2.76], "S2": [0.03, -0.03]}, "list_of_orders": [{"order": "the ground state's order (spins opposed in 2/3 of the Cr–Cr pairs at 7.18 Å and 1/3 at 7.57 Å)", "energy_meV_per_magnetic_atom": -11.0}, {"order": "spins opposed in 2/3 of the Cr–Cr pairs at 7.18 Å and 2/3 at 7.57 Å", "energy_meV_per_magnetic_atom": -10.8}, {"order": "spins opposed in none of the Cr–Cr pairs at 7.18 Å and all at 7.57 Å", "energy_meV_per_magnetic_atom": -1.4}, {"order": "parallel spins", "energy_meV_per_magnetic_atom": 0}]}, "ground_state": {"method": "r²SCAN", "program": "dft", "energy_above_hull_meV_per_atom": 15}, "notes_on_the_results": {"notes": ["By their coarse meshes of k-points, the list's energies can be several meV off.", "Spins are opposed in 2/3 of the Cr–Cr pairs at 7.18 Å and in 1/3 at 7.57 Å. The spins form alternating (101) layers, 5.9 Å apart. With its spins parallel, the net moment is 3.00 μB per formula unit, which counts the spin outside the spheres too.", "This is the lowest state found from five collinear starts. The list's distances and energies, per Cr, are from rougher runs with fewer k-points, on the structure relaxed from parallel spins. With the full k-points, and relaxed only where that promised a gain, this state lies 10.4 meV per Cr below parallel spins. Relaxing this order promised next to no gain, so its structure is the one to which the parallel start relaxed. The list leaves out the state without moments, which lies at +2461.", "By our own fit to the orders' energies, the Cr–Cr pairs at 7.18 Å favour opposed spins, yet this order has 1/3 of them parallel. So a non-collinear order, which this search leaves out, is likely to be lower.", "Without a U, the gap in r²SCAN of a compound with moments on an open d shell can be several times too narrow."]}}